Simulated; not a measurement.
{"material": "amorphous Hf₇₀Al₂₃Si₇ oxide", "family": "amorphous high-κ oxides", "design": {"base": "Hf", "second": "Al", "second_percent": 23, "third": "Si", "third_percent": 7, "fourth": null, "fourth_percent": 0, "nitrogen": 0}, "nominal_atomic_percent": {"Al": 7.97, "Hf": 24.26, "O": 65.34, "Si": 2.43}, "method": "One cell of this glass, which learned potentials quenched from the melt and DFT then relaxed. One cell's values scatter about the glass's. Springs kept the hot anions from pairing. So fast a quench leaves more disorder than a real glass has, and the composition may really crystallise or unmix. VASP then calculated the cells in r²SCAN+rVV10 at one k-point, without spin. A cell counts as relaxed if no force is over 0.15 eV/Å. A learned potential proposes how the ions follow a strain or a field, and directions in which it slides are pinned. That can leave one cell's modulus a fifth too high. The moduli are Voigt's averages, an upper bound. Neighbours are counted within 1.32 times the cation's usual distance to its three nearest anions, and their means are over the cations. The mean bond length averages each kind of bond's median. The formation energy is from the elements' crystals and molecules, whose runs had their own cutoff and k-meshes, with no correction. The electrons' responses are plain r²SCAN's. The spectrum is of independent electrons on a finer mesh, with the empty bands raised by HSE06's shift. Tauc's line is fitted where α is 30,000 to 200,000 per cm, and no gap is given where it ends well below the cells' lowest transitions. The index is at 633 nm, from ε∞ in a finite field, with that spectrum's dispersion.", "check_against_measurements": {"summary": "Against measurements on dense films and bulk glasses of oxides and oxynitrides, this method's mean error, and its root-mean-square error in a change, were: density 1% low and 5% (45 cases); Young's modulus 18% low and 21% (29 cases); index 1% high and 3% (34 cases); dielectric constant κ 3% low and 37% (76 cases); Tauc gap 13% low and 23% (31 cases, and 1 with no value). Over amorphous materials of all sorts, they were 1% high and 2% for 50 bond lengths, and 1% high and 13% for 53 coordination numbers. No formation energy or thermal conductivity was compared.", "properties": {"density": {"bar": "met", "least_change_taken_as_resolved": "12%"}, "Young's modulus": {"bar": "missed, with an error in a change of 21% (23% among films), against a bar of 11% and 64% for predicting no change", "least_change_taken_as_resolved": "26%"}, "refractive index": {"bar": "missed, with an error in a change of 4.1% among films, against a bar of 3.5% and 19% for predicting no change", "least_change_taken_as_resolved": "7%"}, "dielectric constant κ": {"bar": "missed, with an error in a change of 37% (45% among films), against a bar of 15% and 90% for predicting no change", "least_change_taken_as_resolved": "57%"}, "Tauc gap": {"bar": "missed, with an error in a change of 23%, against a bar of 9% and 39% for predicting no change", "least_change_taken_as_resolved": "26%"}, "mean bond length": {"bar": "missed, with an error in a change of 2.7% among films, against a bar of 2% and 22% for predicting no change", "least_change_taken_as_resolved": "4%"}, "mean coordination number": {"bar": "missed, with an error in a change of 13% (15% among films), against a bar of 10% and 69% for predicting no change", "least_change_taken_as_resolved": "17%"}}}, "atoms_in_the_cell": {"Al": 8, "Hf": 24, "O": 66, "Si": 3}, "density_g_per_cm3": 8.003, "mean_coordination": 5.886, "mean_bond_length_angstrom": 2.04, "formation_energy_ev_per_atom": -3.547, "static_dielectric_constant": 16.867, "refractive_index": 2.002, "tauc_gap_ev": 5.466, "electronic_dielectric_constant": 3.902, "hse06_gap_between_levels_at_gamma_ev": 5.271, "failures": ["It gave no elastic constants. They came out unstable, which this method's noise can cause."], "structure_from_the_learned_potential": {"cubic_cell_side_angstrom": 10.555, "positions_angstrom": {"Al": [[2.116, 9.947, 5.07], [7.537, 8.78, 6.013], [8.789, 1.444, 2.006], [10.448, 3.624, 7.675], [8.054, 4.411, 1.896], [6.999, 1.429, 6.875], [0.908, 2.49, 0.903], [1.664, 4.91, 9.791]], "Hf": [[2.882, 2.391, 3.048], [4.137, 3.402, 9.979], [0.712, 6.299, 2.184], [9.267, 6.207, 9.741], [2.929, 2.317, 6.251], [9.224, 0.535, 4.651], [5.878, 1.381, 1.352], [4.095, 8.183, 2.543], [8.085, 5.489, 5.998], [7.408, 3.555, 9.127], [0.463, 9.711, 2.201], [7.226, 8.818, 0.702], [0.791, 8.908, 9.668], [3.04, 5.454, 4.376], [4.2, 7.263, 9.288], [3.326, 10.425, 0.716], [6.058, 9.984, 8.589], [6.3, 3.349, 4.162], [9.002, 0.762, 9.656], [5.048, 4.296, 7.065], [10.362, 3.843, 4.17], [5.157, 0.33, 4.861], [4.834, 7.702, 6.094], [1.213, 6.82, 7.093]], "O": [[1.213, 2.422, 7.583], [1.012, 8.524, 5.795], [7.2, 1.423, 8.751], [8.585, 7.44, 0.544], [5.633, 4.55, 8.991], [9.036, 9.072, 5.159], [9.95, 4.213, 6.134], [5.333, 0.588, 6.882], [3.739, 8.246, 0.55], [3.821, 1.986, 1.087], [5.985, 8.13, 9.855], [9.76, 2.07, 0.661], [9.055, 10.336, 2.727], [6.016, 2.912, 0.091], [1.966, 0.319, 6.63], [3.921, 2.787, 8.13], [0.636, 10.401, 4.167], [2.304, 10.156, 9.679], [8.186, 4.672, 0.159], [10.533, 7.87, 3.355], [4.627, 6.252, 7.553], [6.98, 3.26, 7.076], [9.884, 6.739, 5.887], [7.479, 2.694, 2.269], [3.148, 4.36, 6.182], [9.614, 4.99, 2.542], [4.898, 2.623, 5.569], [0.835, 5.064, 8.227], [9.937, 1.263, 6.315], [3.737, 9.155, 4.892], [6.22, 7.612, 2.15], [7.244, 1.361, 5.01], [6.044, 5.019, 5.442], [5.101, 0.271, 10.16], [9.716, 2.074, 3.437], [3.358, 5.36, 9.996], [6.152, 9.124, 4.991], [10.532, 0.017, 8.456], [2.716, 6.591, 2.597], [2.551, 9.484, 2.49], [1.584, 0.979, 1.607], [4.901, 6.771, 4.034], [1.654, 2.883, 4.718], [7.608, 10.207, 7.029], [4.033, 3.981, 3.395], [0.871, 8.025, 0.976], [10.16, 10.055, 0.332], [2.228, 7.559, 8.657], [2.881, 6.861, 5.86], [1.892, 3.215, 10.176], [1.06, 5.504, 4.139], [8.381, 5.281, 8.156], [7.642, 0.5, 0.879], [8.195, 4.027, 4.52], [7.728, 6.765, 4.285], [10.267, 7.565, 8.535], [6.942, 7.298, 6.688], [4.588, 8.765, 7.804], [6.548, 5.035, 2.671], [5.289, 1.714, 3.263], [1.353, 3.542, 2.26], [5.141, 10.004, 2.047], [3.172, 0.944, 4.554], [9.37, 2.741, 8.749], [0.395, 5.59, 0.221], [7.9, 9.59, 9.479]], "Si": [[0.615, 0.922, 7.284], [10.253, 8.02, 4.954], [6.454, 6.527, 3.36]]}}, "structure_relaxed_by_dft": {"cubic_cell_side_angstrom": 10.538, "positions_angstrom": {"Al": [[2.108, 9.923, 5.046], [7.528, 8.755, 5.998], [8.781, 1.446, 1.997], [10.439, 3.609, 7.67], [8.046, 4.398, 1.897], [6.964, 1.434, 6.842], [0.913, 2.502, 0.912], [1.659, 4.909, 9.777]], "Hf": [[2.902, 2.382, 3.044], [4.125, 3.409, 9.973], [0.718, 6.282, 2.176], [9.231, 6.195, 9.731], [2.95, 2.293, 6.261], [9.196, 0.532, 4.638], [5.872, 1.379, 1.355], [4.081, 8.176, 2.581], [8.076, 5.477, 6.002], [7.381, 3.542, 9.113], [0.455, 9.69, 2.19], [7.208, 8.815, 0.691], [0.783, 8.88, 9.642], [3.024, 5.428, 4.379], [4.194, 7.261, 9.283], [3.325, 10.394, 0.719], [6.05, 9.965, 8.558], [6.271, 3.368, 4.152], [8.991, 0.763, 9.636], [5.032, 4.305, 7.06], [10.353, 3.835, 4.168], [5.153, 0.315, 4.801], [4.822, 7.684, 6.088], [1.212, 6.795, 7.076]], "O": [[1.221, 2.406, 7.575], [1.014, 8.497, 5.775], [7.173, 1.416, 8.72], [8.57, 7.432, 0.563], [5.615, 4.559, 8.993], [9.022, 9.058, 5.145], [9.943, 4.197, 6.131], [5.299, 0.58, 6.836], [3.761, 8.247, 0.561], [3.83, 1.982, 1.069], [5.997, 8.09, 9.813], [9.752, 2.078, 0.66], [9.024, 10.318, 2.717], [6.014, 2.889, 0.074], [1.967, 0.299, 6.613], [3.923, 2.777, 8.128], [0.628, 10.383, 4.158], [2.297, 10.141, 9.669], [8.172, 4.654, 0.159], [10.51, 7.854, 3.338], [4.611, 6.247, 7.543], [6.958, 3.26, 7.059], [9.856, 6.723, 5.884], [7.466, 2.686, 2.27], [3.133, 4.351, 6.196], [9.603, 4.973, 2.536], [4.886, 2.637, 5.56], [0.845, 5.048, 8.21], [9.927, 1.261, 6.295], [3.724, 9.114, 4.832], [6.205, 7.631, 2.157], [7.213, 1.359, 4.982], [6.029, 5.026, 5.44], [5.138, 0.21, 10.195], [9.717, 2.067, 3.421], [3.345, 5.373, 9.987], [6.142, 9.09, 4.981], [10.512, 10.534, 8.432], [2.708, 6.586, 2.607], [2.525, 9.462, 2.475], [1.591, 0.998, 1.627], [4.898, 6.747, 4.034], [1.684, 2.895, 4.699], [7.583, 10.197, 7.001], [4.05, 3.994, 3.385], [0.869, 8.007, 0.959], [10.149, 10.049, 0.329], [2.218, 7.556, 8.63], [2.882, 6.846, 5.849], [1.9, 3.216, 10.164], [1.044, 5.508, 4.147], [8.361, 5.262, 8.143], [7.642, 0.504, 0.866], [8.183, 4.026, 4.512], [7.719, 6.765, 4.29], [10.241, 7.535, 8.522], [6.934, 7.285, 6.696], [4.562, 8.754, 7.792], [6.546, 5.045, 2.657], [5.245, 1.751, 3.252], [1.379, 3.575, 2.253], [5.11, 10.022, 2.137], [3.172, 0.931, 4.555], [9.352, 2.718, 8.727], [0.383, 5.578, 0.216], [7.889, 9.574, 9.452]], "Si": [[0.619, 0.908, 7.27], [10.228, 7.998, 4.938], [6.448, 6.533, 3.355]]}}, "run_times": ["melt and quench on the learned potential PET-MAD-S 1.6 (with VASP's single points, to correct its pressure), 6 runs (98 to 101 atoms): 4,480 to 9,635 s each on 4 vCPUs (AMD EPYC, Intel Xeon).", "r²SCAN+rVV10 relaxation in VASP, 6 runs (98 to 101 atoms): 319 to 516 s each on 16 vCPUs (AMD EPYC).", "r²SCAN response to a field in VASP, 4 runs (98 to 101 atoms): 1,283 to 1,733 s each on 16 vCPUs (AMD EPYC, Intel Xeon).", "r²SCAN+rVV10 force constants in VASP, 4 runs (98 to 101 atoms): 677 to 1,317 s each on 16 vCPUs (AMD EPYC, Intel Xeon).", "r²SCAN+rVV10 elastic constants in VASP, 5 runs (98 to 101 atoms): 812 to 1,976 s each on 16 vCPUs (AMD EPYC, Intel Xeon).", "HSE06 levels in VASP, 4 runs (98 to 101 atoms): 201 to 386 s each on 16 vCPUs (AMD EPYC, Intel Xeon).", "r²SCAN optical spectrum in VASP, 4 runs (98 to 101 atoms): 515 to 937 s each on 16 vCPUs (AMD EPYC, Intel Xeon).", "r²SCAN+rVV10 elastic constants in VASP, with no result: 1,331 s on 16 vCPUs (AMD EPYC)."]}